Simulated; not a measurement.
{"formula": "Ba3SrMg8", "space_group": "P3m1", "property": "electric field gradients and quadrupole couplings", "method": {"name": "r²SCAN", "program": "dft", "known_error": "In our tests on 74 crystals, 83 quadrupole couplings of various elements lay typically 10% from the measured ones, and within 25% four times in five, though small ones can be far off."}, "notes": ["The gradients are for atoms at rest. Vzz is the tensor's principal value of largest size. A coupling is the size of eQVzz/h, for the isotope's tabulated quadrupole moment Q (Stone, IAEA, INDC(NDS)-0833, 2021). A site's number counts its element's sites in the structure's order."], "caution": "Some of these results are doubtful; see the notes after them.", "values": {"sites": {"Ba1": {"Vzz_1e21_V_per_m2": 2.74, "asymmetry": 0.0, "isotope": "137Ba", "quadrupole_coupling_size_MHz": 15.7, "highest_NQR_line_MHz": 7.83}, "Ba2": {"Vzz_1e21_V_per_m2": 1.57, "asymmetry": 0.0, "isotope": "137Ba", "quadrupole_coupling_size_MHz": 8.99, "highest_NQR_line_MHz": 4.49}, "Ba3": {"Vzz_1e21_V_per_m2": null}, "Sr": {"Vzz_1e21_V_per_m2": 1.37, "asymmetry": 0.0, "isotope": "87Sr", "quadrupole_coupling_size_MHz": 10.1, "highest_NQR_line_MHz": 1.68}, "Mg1": {"Vzz_1e21_V_per_m2": -0.29, "asymmetry": 0.0, "Vzz_axis": "along c", "isotope": "25Mg", "quadrupole_coupling_size_MHz": 1.39, "highest_NQR_line_MHz": 0.418}, "Mg2": {"Vzz_1e21_V_per_m2": -0.52, "asymmetry": 0.0, "Vzz_axis": "along c", "isotope": "25Mg", "quadrupole_coupling_size_MHz": 2.48, "highest_NQR_line_MHz": 0.745}, "Mg3": {"Vzz_1e21_V_per_m2": -0.1, "asymmetry": 0.76, "Vzz_axis": "along c", "isotope": "25Mg", "quadrupole_coupling_size_MHz": 0.466, "highest_NQR_line_MHz": 0.128}, "Mg4": {"Vzz_1e21_V_per_m2": 0.11, "asymmetry": 0.09, "Vzz_axis": "towards a neighbouring Mg", "isotope": "25Mg", "quadrupole_coupling_size_MHz": 0.526, "highest_NQR_line_MHz": 0.157}}}, "structure": {"cell": {"a": 6.619, "c": 10.536}, "sites": [["Ba", "1a", 0, 0, 0], ["Ba", "1a", 0, 0, 0.3883], ["Ba", "1b", "1/3", "2/3", 0.5016], ["Sr", "1b", "1/3", "2/3", 0.8853], ["Mg", "1c", "2/3", "1/3", 0.4423], ["Mg", "1c", "2/3", "1/3", 0.9438], ["Mg", "3d", 0.5044, 0.4956, 0.1909], ["Mg", "3d", 0.8279, 0.1721, 0.6955]], "relaxed_in": "r²SCAN", "starting_structure": "a guess, made by putting other elements into another crystal's structure, and relaxing or resizing it with learned potentials"}, "ground_state": {"method": "r²SCAN", "program": "dft", "energy_above_hull_meV_per_atom": 3, "magnetic_order": "none"}, "notes_on_the_results": {"notes": ["In 10²¹ V/m², Vzz comes out as +0.11 (asymmetry 0.00) at Ba3. That isn't given as a value, since it changes much with the k-points.", "At Mg3, a coarser mesh of k-points changes the gradient by 7%.", "At Mg4, a coarser mesh of k-points changes the gradient by 8%.", "At Ba1, Ba2 and Sr, a coarser mesh of k-points may change the gradient by up to a quarter, or by 0.04 × 10²¹ V/m² where it is small.", "The remaining notes are on the crystal's structure and ground state.", "Learned potentials relaxed some other structures of this formula and put them higher, and DFT didn't calculate them, so one may still be lower."]}, "run_times": {"this_property": ["r²SCAN single point with electric field gradients, 2 runs (12 atoms): 13 s (288 k-points) and 18 s (576 k-points) on 16 vCPUs (AMD EPYC)."]}}